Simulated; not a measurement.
{"film": "RhAl", "face": "RhAl(110)", "precursor": "[RhCl(PF3)2]2", "co_reactants": ["AlH3(N(CH3)3)"], "about": "A calculated cycle of thermal atomic layer deposition (ALD), in growth on one face of the film itself, so it says nothing of nucleation on another material. Its values are calculated, and use a measurement only where they say so. The precursor and the process may never have been tried, and volatility wasn't calculated. * marks an adsorbed species, (g) a gas and (s) a solid. Formulas show which atoms are joined, and no multiple bonds.", "caveat": "In rev-vdW-DF2's tests of this slab with Cl, CO and an adatom, a finer k-mesh than the energies' moved an energy of adsorption by up to 0.04 eV (2.3%), a wider cell (where the site was the same) by 0.009 eV (0.5%), and more held layers by 0.06 eV (3.7%), where the percentages are of those energies' mean size.", "series": ["Thermal ALD on RhAl(110) with AlH3(N(CH3)3), in which the metal's precursor changes", "Thermal ALD on RhAl(110) from [RhCl(PF3)2]2, in which the co-reactant changes", "Thermal ALD from [RhCl(PF3)2]2 and AlH3(N(CH3)3), in which the film or its face changes"], "conditions": "[RhCl(PF3)2]2 at 10 Pa for 2 s, then AlH3(N(CH3)3) at 100 Pa for 10 s, each followed by 5 s in vacuum. Single RhCl(PF3)2 units are in equilibrium with larger molecules, which are taken to land as such units with no barrier.", "method": {"slab": "The slab was cut from the crystal at rev-vdW-DF2's lattice (a = 2.990 Å), and is 6.4 Å thick, with its lowest 50% of atoms held and Al and Rh outermost. In rev-vdW-DF2 it had the lowest surface energy of 8 endings of 5 low-index faces that aren't polar, each in its smallest cell, at chemical potentials midway between those of the film's equilibria with its two neighbouring solids.", "dft": "Plane-wave PAW DFT in our DFT code. Each adsorbed fragment and each step was calculated alone on a slab about 11 to 14 Å wide. Learned potentials proposed poses and paths, and rev-vdW-DF2 gave the structures and the adsorbates' harmonic vibrations. r²SCAN+rVV10, optB88-vdW and RPBE are single points on those. optB88-vdW is close kin to rev-vdW-DF2, so their agreement shows little. RPBE has no dispersion, and can leave a molecule unbound on those structures, which acts as a false barrier to its landing, so its kinetics means little for bulky precursors.", "network": "The steps were listed by rule: the loss of each ligand, the scissions of small fragments, chosen transfers of H and of ligands, and the ways to volatile products. A step outside that list may be faster. A metal complex or silane that any of our cycles doses is taken only in the pose in which it lands, even where a step makes it on the face. Some have a form that is lower by 0.2 to about 2 eV, so such a step can be far too slow. A larger ligand breaks down only by the one or two routes that a rough search with the learned potential PET-MAD found easiest, and takes H in one order. That choice matters: for one Ru precursor, adding other cycles' carbon fragments cut the growth 7 to 600 times, and the precursor's own deposition thousands of times. The co-reactant by itself runs on all this cycle's steps, which depend on the precursor's ligands, so its own deposit, and whether growth counts as self-limited, can differ greatly between cycles on one face.", "rates": "Harmonic transition-state theory, on the adsorbates' own modes less a saddle's lowest, with those under 50 cm⁻¹ raised to that, and ideal gases with their full entropy. There's no tunnelling, and equivalent paths count once. Diffusion and a molecule's landing in its adsorbed state are assumed to have no barrier. An atom joins or leaves a solid, with no barrier, as a bare adatom. On a flat face a lone one usually lies well above the solid, so the last ligand may leave more easily at a real step or island. A metal atom can also do so with one of the face's O, as at a kink, and in a further run with one halogen. Either can give etching, which may or may not be real. Where DFT's layers of a compound film's own elements, or of Al or Zn, gather into islands, atoms also pass straight between those and the solids, which can speed etching as well as growth, though a step's values are a lone adatom's. Other atoms first have to leave theirs.", "simulation": "Our own mean-field rate equations, with 15 sites a nm² and nothing fitted to measurements, ran from the clean face for up to 100 cycles. Residues can go on building up for thousands, so even a growth that isn't marked as still changing may later fall, or stop. By-products never return, one with a metal, Si or B but no C or H leaves no faster than its vapour pressure in that functional allows (where it isn't also a reactant, and the calculated solids and 100 Pa of O2 can make it up; RPBE's is often many powers of ten above the others', and can give false etching), and the face keeps its structure. In a cycle, residues stay on top and block the face, and a solid that their chemical potentials favour is only noted. The precursor was also run by itself, on the steps that all its cycles on this face share, and once more with its metal's carbides, nitrides, oxides and phosphides free to grow and one atomic layer of the film within reach. Any carbon of its own can also become graphite, with no barrier, in a third such run, and in no other. In those three its own O, and its N except on a nitride, are crowded as its other fragments are. No other solid has a surface of its own, so the model can miss the growth of an oxide that ends a real window. The cycles ended sooner only where they repeated exactly, or were very slow to integrate. Any others are marked as still changing if their deposit varied by over 5% plus 0.005 atoms a nm² in the last 30, unless they swing. A swing's mean can depend on the time steps. The metal and each calculated compound of the film's two elements can grow, with no barrier to nucleation or to mixing, though a bare metal atom reaches a compound only through its pure solid, and one atomic layer of the earlier film can react in each cycle, or in the whole of a reactant's run by itself. Many windows rest on that depth. Bare foreign adatoms that are under 1e-20 a site name no solid, unless the face also holds islands of them, or bare carbon chains. A gas whose solids weren't calculated is assumed to have another halide's vapour pressure: RhCl3 takes RhI3's. In rev-vdW-DF2 at 300 °C, 37 pairs of one metal's like chlorides, bromides and iodides, of which at least one was under 100 Pa, differed by a mean 0.8 powers of ten (6% of the free energy of vaporisation), and Mo's and Rh's fluorides by up to 4.", "crowding": "A fragment's binding weakens as in DFT's layers of it, or of one with the same two or more atoms other than H, and steeply beyond the densest, which a small cell can make too sharp for a large ligand. Any other, and NH3, is raised by the layer's spreading pressure times its van der Waals footprint, and if it's volatile by at most its binding. Any attraction in DFT's layers is left out, unless single atoms gather into islands. A gas with a calculated vapour pressure counts as volatile above 1e-4 Pa, a sharp switch that can itself start or stop the growth. Only this cycle's own layers lend their curves, so another cycle on this face may crowd the same fragment differently. A molecule that may lie on top of the layer takes almost no room, so one that evaporates slowly can pile up past a layer. A metal complex's saddle is raised as its reactants are, and any other by the mean of its two sides. There are no hydrogen bonds between unlike species, so NH3 and H2O are hindered too much. In 5678 of our rev-vdW-DF2 calculations of a fragment or a saddle in a layer of another, made after this rule was chosen, the mean rise was 0.52 eV, and 0.80 eV by this rule, whose mean error was 0.50 eV (77% of the rises' mean size). 40% of those layers were of O, CO, Cl or F, and 75% on pure metals. A full layer can jam, since a step's products need their whole size in it, which can give a false lack of growth. Growth can be very sensitive to those sizes: making one residue 7% smaller cut one cycle's a hundredfold, and giving fragments that differ only in H their own sizes, in place of one, moved some onsets by over 200 K, in several functionals alike. The model also assumes that H crowds only H, that bare metal atoms crowd only each other, that a co-reactant's own O, N, halogen, Si, B, Al or Zn species crowd only each other (but for O beside a halide or oxide precursor), and that all the rest crowd each other. In DFT's layers those groups do crowd each other. The assumption stands in for a real layer's defects and for reactions on top of it, so the groups' amounts can add up to more than a real face holds. One further run has a single group. Where a layer was calculated in two cells, and its lone fragment binds more strongly in the wider one than in the narrower, that gain is left out, as is any smaller repulsion. Once off its Al, the alane's amine is crowded with the precursor's residues, on its own layer's curve, but is raised by at most its binding."}, "checks_against_measurements": ["This model missed our pass mark against published processes (70% of each outcome right, and temperatures within 50 K, better than guessing their median and 75% in order). So did an earlier version, whose cases guided its changes. It ran at its own doses, on flat faces, and is fitted to no case, but wasn't built blind to any. Growth counted, self-limited or not, at any temperature that the paper tried, unless one foreign solid stayed favoured. The figures are rev-vdW-DF2's. Its new cases are too few for a pass. Of 6 processes that grew the metal, it grew it in 3, but all of those are just old cases with one more dose. In 6 that grew an oxide or a nitride, it grew no metal, but nothing else either. For 7 precursors, its temperatures of decomposition were a mean 219 K from the published ones (42% of the absolute temperature; +162 K with its sign), or 120 K (23%; +40 K) if their carbon can become graphite, against 85 K for guessing their median. Many of the published ones are only upper bounds, and one is disputed. On the old cases, which are no test of the changes, it grew the metal in 19 of the 24 that did (RPBE in 4, and rev-vdW-DF2 in 2 if every adsorbate crowds every other), and wrongly in 3 of the 11 that didn't. It was off by 78 K (16%; +58 K) in 18 lowest reported temperatures of growth, against 47 K for guessing, and by 267 K (50%; +255 K) in 8 of decomposition, or 126 K (24%; +37 K) with graphite, against 86 K. Temperatures outside 50 to 650 °C count as those ends, and without graphite 9 of the 15 precursors didn't decompose below 650 °C. Most of the processes that grew the metal burn the ligands of Ru, Rh or Ir, and none confirms the model's growth from a chloride, or of a silicide or an aluminide.", "Against the tabulated enthalpies of 26 whole reactions of 12 precursors (halides, carbonyls and RuO₄), for each molecule of precursor, the mean absolute error was 1.57 eV (47% of the mean size) in rev-vdW-DF2, 1.59 (47%) in r²SCAN+rVV10, 1.94 (57%) in optB88-vdW and 1.76 (52%) in RPBE. Every one was too far uphill in every method, so the methods' spread doesn't show this error. VASP repeated three of them in all but RPBE, and was a further 0.05 to 0.36 eV uphill (2% to 13% of the error). In rev-vdW-DF2, 93 differences between them of over 0.3 eV (5.1 on average) were 15% off, and 95% had the right sign. So rev-vdW-DF2 missed our pass mark (0.5 eV and 15%). For 3 that burn two precursors' ligands, the mean absolute error was 5.53 eV (8.9% of the mean size) in rev-vdW-DF2, 4.46 (7.1%) in r²SCAN+rVV10, 5.67 (9.1%) in optB88-vdW and 4.88 (7.8%) in RPBE. So rev-vdW-DF2 missed our pass mark (the same).", "Against 15 barriers of small molecules on Ru, Rh, Ir and NiAl, derived from measurements (three are those of functionals that match molecular beams, one of them RPBE), the mean absolute error was 0.41 eV (46% of the mean size) in rev-vdW-DF2, 0.50 (55%) in r²SCAN+rVV10, 0.35 (39%) in optB88-vdW and 0.16 (18%) in RPBE. On average rev-vdW-DF2 put the 7 from the gas 0.56 eV (77%) too low, the 5 splittings on the surface 0.29 eV (31%) too low and the 3 recombinations 0.28 eV (22%) too high. In rev-vdW-DF2, 29 differences between them of over 0.2 eV (0.87 on average) were 58% off, and 86% had the right sign. So rev-vdW-DF2 missed our pass mark (0.2 eV and 25%, with differences under 50% off and 85% right in sign). RPBE met it. Trends between faces are barely tested. No measured case had a halogen, a precursor or a large ligand, or was on Mo or a silicide.", "Against 9 binding energies of H, O and small molecules on Ru, Rh and Ir, derived from measurements, the mean absolute error was 0.33 eV (29% of the mean size) in rev-vdW-DF2, 0.49 (43%) in r²SCAN+rVV10, 0.33 (29%) in optB88-vdW and 0.29 (25%) in RPBE. In rev-vdW-DF2, all of them were too strong. RPBE's error is mostly that of NH₃ and two alkanes, which it binds too weakly or not at all. In rev-vdW-DF2, 7 differences between them of over 0.2 eV (0.61 on average) were 25% off, and 100% had the right sign. So rev-vdW-DF2 missed our pass mark (0.2 eV and 25%, with differences under 50% off and 85% right in sign). Trends between faces are barely tested. No measured case had a halogen, a precursor or a large ligand, or was on Mo or a compound."], "this_network": {"fragments": 92, "steps": {"with a saddle": 124, "with no saddle on their lowest proposed path": 4, "with an estimated top": 7, "dropped, since a fragment of theirs falls apart by itself": 3}, "layers": 20}, "how_steps_are_given": "Each functional's list is the reaction energy and the barrier (electronic, in eV), and log10 of the rate constant per second at 200, 300 and 400 °C. All are for the bare face, and count from reactants that lie apart, so crowding changes them. A rate is the constant times each reactant's coverage, and a landing's is for one site at its dose's pressure. The bonds and the prefactor are rev-vdW-DF2's, and the prefactor goes with the electronic barrier at 300 °C. The lists of fastest steps rank only scissions, chosen transfers and desorption, and not additions or most other reverse steps, which may be faster.", "cycle": {"simulation": "rev-vdW-DF2's at 50 °C", "outcome": "growth, with solid AlF3 favoured; the co-reactant by itself, from the clean face, goes on depositing its own metal", "its mean cycle's balance for each Rh atom, to two figures, without traces but with side reactions, which an endless supply of gas can make huge": "0.5 [RhCl(PF3)2]2(g) + 1.4 AlH3(N(CH3)3)(g) → RhAl(s) + 0.32 AlCl3(g) + 1.4 N(CH3)3(g) + 2 PF3(g) + 2 H2(g)", "route": "One closed route along that cycle's net flows, for one unit of RhAl. Others run beside it, so its net reaction needn't be the balance.", "net": {"reaction": "1/2 [RhCl(PF3)2]2(g) + 4/3 AlH3(N(CH3)3)(g) → RhAl(s) + 1/3 AlCl3(g) + 4/3 N(CH3)3(g) + 2 PF3(g) + 2 H2(g)", "electronic energy, and free energy at 200, 300 and 400 °C with each gas at 1 bar, in eV": {"rev-vdW-DF2": [-2.06, -4.81, -5.34, -5.86], "r²SCAN+rVV10": [-1.68, -4.44, -4.96, -5.48], "optB88-vdW": [-1.81, -4.57, -5.09, -5.61], "RPBE": [-2.46, -5.21, -5.73, -6.25]}, "agreement": "The functionals agree on the sign at 300 °C, where they differ by up to 0.77 eV, or 15% of its mean size.", "by_other_methods": {"about": "Enthalpy at 298 K, partly from measurement. The gases and the solid's free atoms are in each method, in Gaussians, with rev-vdW-DF2's vibrations. The atoms condense by their elements' measured enthalpies of sublimation (CRC Handbook, 2000), and a compound forms from its elements in rev-vdW-DF2. It has no spin–orbit coupling, whose lowering of a heavy atom would put deposition further downhill. No rate or simulation uses it. Against the tabulated enthalpies of 12 reductions of gaseous halides and oxides by H₂, the mean absolute error was 0.46 eV (20% of the mean size) in ωB97M-V, 0.55 (23%) in ωB97M(2) and 0.35 (15%) in CCSD(T). So ωB97M-V missed our pass mark (0.5 eV and 15%). On the 26 reactions by which the slabs' methods were checked, the mean absolute error was 0.72 eV (21% of the mean size) in ωB97M-V, 0.85 (25%) in ωB97M(2) and 0.32 (9.4%) in CCSD(T). On the 3 that burn ligands, the mean absolute error was 1.68 eV (2.7% of the mean size) in ωB97M-V, 1.68 (2.7%) in ωB97M(2) and 0.32 (2.1%) in CCSD(T) (on the 1 that gave a value). No scored case had Rh or Ir.", "enthalpy_at_25_°C_eV": {"ωB97M-V": -2.31, "ωB97M(2)": -1.77}}}, "doses": [{"dose": "[RhCl(PF3)2]2", "sum": "1/2 [RhCl(PF3)2]2(g) → Rh(s) + 2 PF3(g) + Cl*", "steps": [{"step": "[RhCl(PF3)2]2(g) → 2 RhCl(PF3)2*", "times": "1/2", "rev-vdW-DF2": [-3.81, 0.0, 3.5, 3.5, 3.4], "r²SCAN+rVV10": [-4.15, 0.0, 3.5, 3.5, 3.4], "optB88-vdW": [-3.89, 0.0, 3.5, 3.5, 3.4], "RPBE": [-1.47, 0.0, 3.5, 2.3, 0.3]}, {"step": "RhCl(PF3)2* → Rh(PF3)2* + Cl*", "note": "Its lowest proposed path had no saddle. Any further barrier is the height of a pose on that path over the lowest one.", "rev-vdW-DF2": [-0.86, 0.0, 13.0, 13.1, 13.1], "r²SCAN+rVV10": [-0.91, 0.0, 13.0, 13.1, 13.1], "optB88-vdW": [-0.85, 0.0, 13.0, 13.1, 13.1], "RPBE": [-0.85, 0.0, 13.0, 13.1, 13.1], "log10_prefactor": 13.1}, {"step": "Rh(PF3)2* → Rh(PF3)* + PF3*", "rev-vdW-DF2": [0.05, 0.62, 6.0, 7.1, 7.9], "r²SCAN+rVV10": [-0.02, 0.59, 6.3, 7.3, 8.1], "optB88-vdW": [0.08, 0.68, 5.3, 6.6, 7.4], "RPBE": [-0.01, 0.83, 3.8, 5.3, 6.3], "bonds_at_the_saddle": "Rh–P 2.85 Å", "log10_prefactor": 12.5}, {"step": "Rh(PF3)* + Cl* → RhCl(PF3)*", "rev-vdW-DF2": [-0.16, 0.19, 10.4, 10.7, 11.0], "r²SCAN+rVV10": [-0.15, 0.25, 9.8, 10.2, 10.6], "optB88-vdW": [-0.15, 0.17, 10.6, 10.9, 11.1], "RPBE": [-0.12, 0.19, 10.4, 10.8, 11.0], "bonds_at_the_saddle": "Rh–Cl 4.33 Å", "log10_prefactor": 12.4}, {"step": "RhCl(PF3)* → RhCl* + PF3*", "rev-vdW-DF2": [0.29, 0.82, 3.9, 5.4, 6.5], "r²SCAN+rVV10": [0.24, 0.8, 4.1, 5.6, 6.7], "optB88-vdW": [0.31, 0.81, 4.1, 5.5, 6.6], "RPBE": [0.27, 0.78, 4.4, 5.8, 6.8], "bonds_at_the_saddle": "Rh–P 3.08 Å", "log10_prefactor": 12.6}, {"step": "PF3* → PF3(g)", "times": "2", "rev-vdW-DF2": [1.74, 1.74, -1.0, 2.0, 4.1], "r²SCAN+rVV10": [2.14, 2.14, -5.3, -1.6, 1.1], "optB88-vdW": [1.7, 1.7, -0.6, 2.3, 4.4], "RPBE": [1.19, 1.19, 4.8, 6.8, 8.2], "log10_prefactor": 17.3}, {"step": "RhCl* → Rh* + Cl*", "rev-vdW-DF2": [-0.08, 0.11, 11.4, 11.6, 11.8], "r²SCAN+rVV10": [-0.1, 0.11, 11.5, 11.7, 11.8], "optB88-vdW": [-0.09, 0.1, 11.5, 11.7, 11.8], "RPBE": [-0.07, 0.12, 11.4, 11.6, 11.7], "bonds_at_the_saddle": "Rh–Cl 2.81 Å", "log10_prefactor": 12.6}, {"step": "Rh* → Rh(s)", "reaction_energy_eV": {"rev-vdW-DF2": -1.04, "r²SCAN+rVV10": -1.07, "optB88-vdW": -0.93, "RPBE": -0.76}}]}, {"dose": "AlH3(N(CH3)3)", "sum": "Rh(s) + 4/3 AlH3(N(CH3)3)(g) + Cl* → RhAl(s) + 1/3 AlCl3(g) + 4/3 N(CH3)3(g) + 2 H2(g)", "steps": [{"step": "AlH3(N(CH3)3)(g) → AlH3(N(CH3)3)*", "times": "4/3", "rev-vdW-DF2": [-3.18, 0.0, 4.9, 4.9, 4.9], "r²SCAN+rVV10": [-3.62, 0.0, 4.9, 4.9, 4.9], "optB88-vdW": [-3.03, 0.0, 4.9, 4.9, 4.9], "RPBE": [-2.24, 0.0, 4.9, 4.9, 4.9]}, {"step": "AlH3(N(CH3)3)* → AlH2(N(CH3)3)* + H*", "times": "4/3", "rev-vdW-DF2": [-0.02, 0.06, 12.9, 13.0, 13.0], "r²SCAN+rVV10": [-0.01, 0.07, 12.9, 12.9, 13.0], "optB88-vdW": [0.0, 0.08, 12.7, 12.8, 12.9], "RPBE": [-0.02, 0.07, 12.9, 13.0, 13.0], "bonds_at_the_saddle": "Al–H 2.53 Å", "log10_prefactor": 13.5}, {"step": "AlH2(N(CH3)3)* → AlH(N(CH3)3)* + H*", "times": "4/3", "rev-vdW-DF2": [-0.12, 0.07, 12.7, 12.8, 12.9], "r²SCAN+rVV10": [-0.23, 0.08, 12.6, 12.7, 12.8], "optB88-vdW": [0.01, 0.09, 12.5, 12.6, 12.7], "RPBE": [-0.09, 0.07, 12.7, 12.8, 12.9], "bonds_at_the_saddle": "Al–H 2.63 Å", "log10_prefactor": 13.4}, {"step": "AlH(N(CH3)3)* → Al(N(CH3)3)* + H*", "times": "4/3", "rev-vdW-DF2": [-0.22, 0.03, 13.0, 13.1, 13.1], "r²SCAN+rVV10": [-0.21, 0.04, 13.0, 13.1, 13.1], "optB88-vdW": [-0.2, 0.05, 13.0, 13.1, 13.1], "RPBE": [-0.23, 0.03, 13.0, 13.1, 13.1], "bonds_at_the_saddle": "Al–H 2.42 Å", "log10_prefactor": 13.4}, {"step": "Al(N(CH3)3)* → Al* + N(CH3)3*", "times": "4/3", "rev-vdW-DF2": [0.44, 1.06, 2.7, 4.6, 5.9], "r²SCAN+rVV10": [0.62, 1.3, 0.2, 2.5, 4.1], "optB88-vdW": [0.38, 1.01, 3.3, 5.1, 6.3], "RPBE": [0.79, 1.06, 2.7, 4.6, 5.9], "bonds_at_the_saddle": "Al–N 3.48 Å", "log10_prefactor": 13.9}, {"step": "N(CH3)3* → N(CH3)3(g)", "times": "4/3", "rev-vdW-DF2": [1.03, 1.03, 6.7, 8.4, 9.5], "r²SCAN+rVV10": [1.13, 1.13, 5.6, 7.5, 8.8], "optB88-vdW": [1.12, 1.12, 5.7, 7.6, 8.8], "RPBE": [0.12, 0.12, 13.0, 13.1, 13.1], "log10_prefactor": 17.4}, {"step": "Rh(s) + Al* → RhAl(s)", "reaction_energy_eV": {"rev-vdW-DF2": -1.54, "r²SCAN+rVV10": -1.76, "optB88-vdW": -1.51, "RPBE": -1.76}}, {"step": "Al* + Cl* → AlCl*", "times": "1/3", "rev-vdW-DF2": [-0.78, 0.17, 11.1, 11.4, 11.6], "r²SCAN+rVV10": [-0.82, 0.23, 10.4, 10.8, 11.1], "optB88-vdW": [-0.82, 0.14, 11.3, 11.6, 11.8], "RPBE": [-1.17, 0.11, 11.7, 11.9, 12.0], "bonds_at_the_saddle": "Al–Cl 2.81 Å", "log10_prefactor": 12.9}, {"step": "AlCl* + Cl* → AlCl2*", "times": "1/3", "rev-vdW-DF2": [0.09, 0.22, 10.5, 10.9, 11.2], "r²SCAN+rVV10": [0.19, 0.27, 9.9, 10.4, 10.8], "optB88-vdW": [0.02, 0.18, 10.9, 11.2, 11.4], "RPBE": [-0.03, 0.18, 10.9, 11.2, 11.5], "bonds_at_the_saddle": "Al–Cl 2.70 Å", "log10_prefactor": 12.8}, {"step": "AlCl2* + Cl* → AlCl3*", "times": "1/3", "rev-vdW-DF2": [0.16, 0.16, 10.8, 11.1, 11.3], "r²SCAN+rVV10": [0.18, 0.18, 10.7, 11.2, 11.5], "optB88-vdW": [0.12, 0.14, 10.9, 11.1, 11.3], "RPBE": [0.13, 0.19, 10.4, 10.7, 11.0], "bonds_at_the_saddle": "Al–Cl 2.92 Å", "log10_prefactor": 12.5}, {"step": "AlCl3* → AlCl3(g)", "times": "1/3", "rev-vdW-DF2": [1.94, 1.94, -3.5, -0.1, 2.3], "r²SCAN+rVV10": [2.15, 2.15, -5.7, -1.9, 0.7], "optB88-vdW": [1.94, 1.94, -3.5, -0.1, 2.2], "RPBE": [0.94, 0.94, 7.1, 8.6, 9.7], "log10_prefactor": 16.9}, {"step": "2 H* → H2*", "times": "2", "rev-vdW-DF2": [0.47, 0.48, 7.8, 8.9, 9.7], "r²SCAN+rVV10": [0.49, 0.49, 7.6, 8.8, 9.6], "optB88-vdW": [0.45, 0.48, 8.0, 9.1, 9.9], "RPBE": [0.43, 0.45, 8.3, 9.3, 10.0], "bonds_at_the_saddle": "H–H 1.18 Å", "log10_prefactor": 13.2}, {"step": "H2* → H2(g)", "times": "2", "rev-vdW-DF2": [0.52, 0.52, 9.4, 10.3, 10.9], "r²SCAN+rVV10": [0.71, 0.71, 7.3, 8.5, 9.4], "optB88-vdW": [0.41, 0.41, 10.5, 11.2, 11.6], "RPBE": [0.3, 0.3, 11.7, 12.1, 12.5], "log10_prefactor": 14.8}]}]}, "competing_reactions": {"fastest_steps_of_each_reactant_and_ligand": {"RhCl(PF3)2*": [{"step": "RhCl(PF3)2* → Rh(PF3)2* + Cl*", "values": "as above"}, {"step": "RhCl(PF3)2* + Al* → Rh(PF3)2* + AlCl*", "rev-vdW-DF2": [-1.63, 0.16, 11.2, 11.4, 11.7], "r²SCAN+rVV10": [-1.73, 0.24, 10.3, 10.7, 11.0], "optB88-vdW": [-1.67, 0.15, 11.3, 11.5, 11.7], "RPBE": [-2.01, 0.24, 10.3, 10.7, 11.0], "bonds_at_the_saddle": "Rh–Cl 2.57 Å, Cl–Al 3.17 Å", "log10_prefactor": 12.8}, {"step": "RhCl(PF3)2* + H* → Rh(PF3)2* + HCl*", "note": "Its top isn't a converged saddle, but is held where a learned potential's was.", "rev-vdW-DF2": [0.66, 0.66, 7.2, 8.7, 9.4], "r²SCAN+rVV10": [0.85, 0.85, 5.2, 6.9, 8.2], "optB88-vdW": [0.59, 0.59, 7.9, 9.0, 9.7], "RPBE": [0.33, 0.6, 7.0, 8.1, 8.9], "log10_prefactor": 14.4}, {"step": "RhCl(PF3)2* → RhCl(PF3)2(g)", "rev-vdW-DF2": [3.07, 3.07, -14.4, -8.8, -5.0], "r²SCAN+rVV10": [3.34, 3.34, -17.2, -11.2, -7.0], "optB88-vdW": [3.14, 3.14, -15.1, -9.4, -5.5], "RPBE": [1.56, 1.56, 1.8, 4.5, 6.4], "log10_prefactor": 18.2}], "AlH3(N(CH3)3)*": [{"step": "AlH3(N(CH3)3)* → AlH2(N(CH3)3)* + H*", "values": "as above"}, {"step": "AlH3(N(CH3)3)* → AlH3* + N(CH3)3*", "rev-vdW-DF2": [0.31, 0.9, 5.1, 6.7, 7.8], "r²SCAN+rVV10": [0.36, 0.99, 4.2, 5.9, 7.1], "optB88-vdW": [0.31, 0.89, 5.2, 6.8, 7.9], "RPBE": [0.46, 0.81, 6.0, 7.4, 8.4], "bonds_at_the_saddle": "Al–N 3.93 Å", "log10_prefactor": 14.6}, {"step": "AlH3(N(CH3)3)* → AlH3(N(CH3)3)(g)", "rev-vdW-DF2": [3.18, 3.18, -16.0, -10.3, -6.3], "r²SCAN+rVV10": [3.62, 3.62, -20.8, -14.2, -9.6], "optB88-vdW": [3.03, 3.03, -14.4, -9.0, -5.2], "RPBE": [2.24, 2.24, -6.0, -2.0, 0.8], "log10_prefactor": 17.7}], "PF3*": [{"step": "PF3* → PF2* + F*", "rev-vdW-DF2": [-0.2, 0.94, 3.8, 5.5, 6.7], "r²SCAN+rVV10": [-0.13, 1.13, 1.7, 3.8, 5.2], "optB88-vdW": [-0.23, 0.86, 4.6, 6.1, 7.2], "RPBE": [-0.15, 1.02, 2.8, 4.7, 6.0], "bonds_at_the_saddle": "P–F 2.62 Å", "log10_prefactor": 13.7}, {"step": "PF3* → PF3(g)", "values": "as above"}], "N(CH3)3*": [{"step": "N(CH3)3* → N(CH3)3(g)", "values": "as above"}, {"step": "N(CH3)3* → CH3N(CH2)CH3* + H*", "rev-vdW-DF2": [-0.01, 0.79, 5.5, 6.7, 7.6], "r²SCAN+rVV10": [-0.11, 0.76, 5.9, 7.1, 7.9], "optB88-vdW": [0.11, 0.93, 4.0, 5.5, 6.5], "RPBE": [0.23, 0.99, 3.4, 5.0, 6.1], "bonds_at_the_saddle": "C–H 1.53 Å", "log10_prefactor": 13.7}]}, "the_precursor_alone": {"about": "One dose and purge of the precursor on the clean face at 400 °C, in rev-vdW-DF2's simulation.", "gases_given_off_less_taken_up_per_nm2": {"PF3(g)": 60, "RhCl(PF3)2(g)": -26, "AlCl3(g)": 7.3, "[RhCl(PF3)2]2(g)": -1.9, "AlF3(g)": 0.16, "Cl2(g)": 0.085}, "left_on_each_nm2": {"Cl*": 7.8, "Rh*": 0.53, "P*": 0.16}, "one_of_its_routes": "RhCl(PF3)2(g) → Rh(s) + 2 PF3(g) + Cl*", "steps": [{"step": "RhCl(PF3)2(g) → RhCl(PF3)2*", "rev-vdW-DF2": [-3.07, 0.0, -0.9, 1.1, 2.5], "r²SCAN+rVV10": [-3.34, 0.0, -2.0, 0.2, 1.8], "optB88-vdW": [-3.14, 0.0, -1.2, 0.9, 2.3], "RPBE": [-1.56, 0.0, 2.7, 3.6, 3.6]}, {"step": "RhCl(PF3)2* → Rh(PF3)2* + Cl*", "values": "as above"}, {"step": "Rh(PF3)2* → Rh(PF3)* + PF3*", "values": "as above"}, {"step": "Rh(PF3)* + Cl* → RhCl(PF3)*", "values": "as above"}, {"step": "RhCl(PF3)* → RhCl* + PF3*", "values": "as above"}, {"step": "PF3* → PF3(g)", "times": "2", "values": "as above"}, {"step": "RhCl* → Rh* + Cl*", "values": "as above"}, {"step": "Rh* → Rh(s)", "values": "as above"}]}, "by_thermodynamics": {"about": "Each reactant's most favourable overall reaction by itself or with the film, whatever its rate, among the calculated solids and this network's gases, by rev-vdW-DF2's free energy at 300 °C.", "[RhCl(PF3)2]2": {"reaction": "14/3 RhAl(s) + [RhCl(PF3)2]2(g) → 2/3 AlCl3(s) + 4 AlF3(s) + 28/9 Rh2P(s) + 4/9 RhP2(s)", "electronic energy, and free energy at 200, 300 and 400 °C with each gas at 1 bar, in eV": {"rev-vdW-DF2": [-19.89, -18.09, -17.72, -17.35], "r²SCAN+rVV10": [-21.54, -19.75, -19.38, -19.0], "optB88-vdW": [-21.25, -19.45, -19.08, -18.71], "RPBE": [-14.95, -13.16, -12.78, -12.41]}, "agreement": "The functionals agree on the sign at 300 °C, where they differ by up to 6.60 eV, or 38% of its mean size."}, "AlH3(N(CH3)3)": {"reaction": "AlH3(N(CH3)3)(g) → AlN(s) + 3 CH4(g)", "electronic energy, and free energy at 200, 300 and 400 °C with each gas at 1 bar, in eV": {"rev-vdW-DF2": [-4.87, -5.97, -6.21, -6.44], "r²SCAN+rVV10": [-5.29, -6.39, -6.63, -6.86], "optB88-vdW": [-4.94, -6.04, -6.27, -6.5], "RPBE": [-4.98, -6.09, -6.32, -6.55]}, "agreement": "The functionals agree on the sign at 300 °C, where they differ by up to 0.42 eV, or 7% of its mean size."}}, "decomposition_in_the_gas": {"method": "Single points in Gaussian bases in our DFT code, on PBE0-D3(BJ) structures, for the single steps that a search with the learned potential OrbMol-v2 found likeliest. Saddles have transition-state theory's rates, and bonds that break without one a ceiling, from rejoining at every collision. The rates are for 10 Pa of the vapour in 100 Pa of N2, and are forward ones alone, so less is lost where the products rejoin. Surfaces, chains and routes of several steps aren't counted, and can be far faster. Against 5 measured rates of silanes' and aluminium alkyls' eliminations at high pressure, the rates were off by a mean factor of 18.1 in ωB97M-V, 19.8 in PBE0-D3(BJ) and 86.0 in r²SCAN-D4. As free-energy barriers, in ωB97M-V, 8 differences between them of over 0.2 eV (0.68 on average) were 29% off, and 100% had the right sign. So ωB97M-V missed our pass mark (tenfold, with differences under 50% off and 85% right in sign). No transition metal's rate was checked, nor the slowing at low pressure. These rates aren't in the simulation.", "[RhCl(PF3)2]2": {"fastest_at_400_°C": "Rh2Cl2(PF3)4 → Rh2Cl2(PF3)3 + PF3", "log10 of a ceiling on the calculated channels' forward rate per second at 200, 300 and 400 °C": {"ωB97M-V": [-3.0, 1.0, 3.8], "PBE0-D3(BJ)": [-5.1, -0.7, 2.4], "r²SCAN-D4": [-7.0, -2.3, 1.1], "ωB97M(2)": [-5.8, -1.3, 1.9]}, "notes_on_the_results": {"doubts": ["The splitting of Rh2Cl2(PF3)4 isn't counted as decomposition. In ωB97M-V, under 0.1% of the formula units in 10 Pa are single RhCl(PF3)2 at 100 °C, and 0.626% at 400 °C. The total lacks their reactions with each other, and the oligomers' own channels, but for a neutral ligand's loss."]}}, "AlH3(N(CH3)3)": {"fastest_at_400_°C": "AlH3(N(CH3)3) → AlH3 + N(CH3)3", "log10 of a ceiling on the calculated channels' forward rate per second at 200, 300 and 400 °C": {"ωB97M-V": [2.3, 4.2, 5.3], "PBE0-D3(BJ)": [2.3, 4.2, 5.3], "r²SCAN-D4": [2.0, 4.1, 5.2], "ωB97M(2)": [2.2, 4.2, 5.3], "CCSD(T)": [2.1, 4.1, 5.3]}}}}, "simulated_growth": {"about": "Simulated every 25 °C. Growth is the metal's atoms a nm² in the last cycle, and counts from 0.15. It's unlimited, as in chemical vapour deposition, if it's over 30 or if a dose of the precursor by itself still deposits over a quarter as much after 200 to 1,900 s of it, on the shared steps, which lack any traps or routes that this cycle's add. That deposit may then still be changing, by tenfold or more. What one reactant deposits otherwise is named at about that share, and etching is a net loss of the metal. Such rates assume an endless supply of gas. Self-limited growth needn't be saturated, since the cycle may clear the residues that stop a reactant by itself. A window is where growth is self-limited, the metal's share of the deposit is within 9 at.% of the film's, the precursor doesn't go on depositing with its residues, and no foreign solid is named. One is named only if it's favoured at the end of every dose (in unlimited growth, of the precursor's), among the elements and the incomplete set of compounds, nearly all binary, that were calculated. The face also has to hold over one atom a nm² of each of its foreign elements, even if only in whole ligands, so a solid may be favoured within a window too. Of several, the one that gains most for each of its atoms is named, though another may be more stable. Where the cycles swing, and no solid passes that test in all of them, one that passes it in over half of them is named. All four functionals put every checked deposition from a halide, a carbonyl or RuO4 too far uphill, by about half of its enthalpy's mean size, so a lack of growth, or etching, may be false even where they agree.", "doubt": "Any metal from the precursor by itself grows at this compound face's rates, though it would soon cover the face, so such growth may be false. AlCl or AlF3 leaves as fast as its vapour pressure in the model allows at 400 °C in rev-vdW-DF2; 500 to 575 °C in r²SCAN+rVV10; 150 and 425 to 450 °C in optB88-vdW. That rate is an upper bound, and the pressure can be several powers of ten off, so any etching, onset or end of growth there is unsure. At 50 to 75 °C in rev-vdW-DF2; 125 to 175 °C in r²SCAN+rVV10; 50 and 100 to 125 °C in optB88-vdW; 75 °C in RPBE the cycles don't settle, but swing, and their mean is given. Such swings need the model's uniform layer, and may not be real. In rev-vdW-DF2 at 125 to 400 °C a dose converts or removes nearly all of the main solid in the one layer within reach, so with a deeper reach it might go on.", "rev-vdW-DF2": {"outcomes": {"50 °C": "growth, with solid AlF3 favoured; the co-reactant by itself, from the clean face, goes on depositing its own metal", "75 °C": "growth, with solid C favoured; the co-reactant by itself, from the clean face, goes on depositing its own metal", "100 °C": "growth, off the film's composition, with solid C favoured; the co-reactant by itself, from the clean face, goes on depositing its own metal", "125 °C": "the cycles deposit an excess of the co-reactant's metal, off the film's composition, with solid C favoured; a dose converts or removes nearly all of the main solid within reach, so the amounts may depend on that assumed depth; the co-reactant by itself, from the clean face, goes on depositing its own metal", "150 to 275 °C": "unlimited growth, off the film's composition, with solid C favoured; a dose converts or removes nearly all of the main solid within reach, so the amounts may depend on that assumed depth; the co-reactant by itself, from the clean face, goes on depositing its own metal", "300 to 350 °C": "unlimited growth, off the film's composition, with solid Rh2P favoured; a dose converts or removes nearly all of the main solid within reach, so the amounts may depend on that assumed depth; the co-reactant by itself, from the clean face, goes on depositing its own metal", "375 °C": "unlimited growth, off the film's composition, with solid C favoured; a dose converts or removes nearly all of the main solid within reach, so the amounts may depend on that assumed depth; the co-reactant by itself, from the clean face, goes on depositing its own metal", "400 to 625 °C": "unlimited growth, off the film's composition, with solid Rh2P favoured; a dose converts or removes nearly all of the main solid within reach, so the amounts may depend on that assumed depth; the co-reactant by itself, from the clean face, goes on depositing its own metal", "650 °C": "unlimited growth, off the film's composition, with solid Rh2P favoured; the co-reactant by itself, from the clean face, goes on depositing its own metal"}, "°C": [100, 150, 200, 250, 300, 350, 400], "Rh in a cycle": [0.88, 31, 37, 35, 46, 100, 100], "Al in a cycle": [7.5, 520, 17000, 160000, 1400000, 7000000, 11000000], "Rh from the precursor alone": [0, 0, 0, 0, 0, 0.025, 0.21], "atoms from AlH3(N(CH3)3) alone, in one dose after a long exposure of the clean face": [24, 970, 18000, 190000, 1400000, 7000000, 11000000], "where_the_layer_swings_from_cycle_to_cycle_so_that_the_last_ones'_mean_is_given": "50 to 75 °C"}, "r²SCAN+rVV10": {"outcomes": {"50 °C": "no growth of RhAl, with solid AlCl3 favoured", "75 to 100 °C": "no growth of RhAl", "125 °C": "growth; the co-reactant by itself, from the clean face, goes on depositing its own metal", "150 to 175 °C": "growth, with solid C favoured; the co-reactant by itself, from the clean face, goes on depositing its own metal", "200 °C": "growth, off the film's composition, with solid C favoured; a dose converts or removes nearly all of the main solid within reach, so the amounts may depend on that assumed depth; the co-reactant by itself, from the clean face, goes on depositing its own metal", "225 °C": "the cycles deposit an excess of the co-reactant's metal, off the film's composition, with solid C favoured; a dose converts or removes nearly all of the main solid within reach, so the amounts may depend on that assumed depth; the co-reactant by itself, from the clean face, goes on depositing its own metal", "250 to 300 °C": "unlimited growth, off the film's composition, with solid C favoured; a dose converts or removes nearly all of the main solid within reach, so the amounts may depend on that assumed depth; the co-reactant by itself, from the clean face, goes on depositing its own metal", "325 to 650 °C": "unlimited growth, off the film's composition, with solid Rh2P favoured; a dose converts or removes nearly all of the main solid within reach, so the amounts may depend on that assumed depth; the co-reactant by itself, from the clean face, goes on depositing its own metal"}, "°C": [100, 150, 200, 250, 300, 350, 400], "Rh in a cycle": [0.0051, 1.4, 21, 31, 32, 34, 39], "Al in a cycle": [0.031, 1.2, 46, 940, 11000, 81000, 470000], "Rh from the precursor alone": [0, 0, 0, 0.03, 0, 0, 0.011], "atoms from AlH3(N(CH3)3) alone, in one dose after a long exposure of the clean face": [0, 1.8, 53, 970, 11000, 82000, 470000], "still_changing_in_the_last_cycle": "325 to 350 and 425 °C", "where_the_layer_swings_from_cycle_to_cycle_so_that_the_last_ones'_mean_is_given": "125 to 175 °C", "at_100_°C_where_the_cycles_give_no_growth": {"left_on_each_nm2": {"Cl*": 7.9, "Al(N(CH3)3)*": 3.5, "H*": 0.96}, "most_limiting_step": "AlH3(N(CH3)3)* → AlH3* + N(CH3)3*, in the dose and purge of AlH3(N(CH3)3). Its barrier on the bare face is 0.99 eV. Made ten times faster both ways, it raises the growth a few cycles later from 0.0051 to 0.082, the most of 21 tried that pile up no residue. Over the last 20 of 200 more cycles the mean growth is 0.082 with that haste, and 0.024 without."}}, "optB88-vdW": {"outcomes": {"50 °C": "growth, with solid AlF3 favoured; the co-reactant by itself, from the clean face, goes on depositing its own metal", "75 °C": "growth, off the film's composition, with solid C favoured; the co-reactant by itself, from the clean face, goes on depositing its own metal", "100 °C": "growth, off the film's composition, with solid C favoured; a dose converts or removes nearly all of the main solid within reach, so the amounts may depend on that assumed depth; the co-reactant by itself, from the clean face, goes on depositing its own metal", "125 to 150 °C": "the cycles deposit an excess of the co-reactant's metal, off the film's composition, with solid C favoured; a dose converts or removes nearly all of the main solid within reach, so the amounts may depend on that assumed depth; the co-reactant by itself, from the clean face, goes on depositing its own metal", "175 to 250 °C": "unlimited growth, off the film's composition, with solid C favoured; a dose converts or removes nearly all of the main solid within reach, so the amounts may depend on that assumed depth; the co-reactant by itself, from the clean face, goes on depositing its own metal", "275 to 625 °C": "unlimited growth, off the film's composition, with solid Rh2P favoured; a dose converts or removes nearly all of the main solid within reach, so the amounts may depend on that assumed depth; the co-reactant by itself, from the clean face, goes on depositing its own metal", "650 °C": "unlimited growth, off the film's composition, with solid Rh2P favoured; the co-reactant by itself, from the clean face, goes on depositing its own metal"}, "°C": [100, 150, 200, 250, 300, 350, 400], "Rh in a cycle": [1.1, 3.9, 34, 37, 58, 100, 100], "Al in a cycle": [6.3, 180, 48000, 540000, 3900000, 11000000, 11000000], "Rh from the precursor alone": [0, 0, 0, 0, 0, 0.032, 0.26], "atoms from AlH3(N(CH3)3) alone, in one dose after a long exposure of the clean face": [120, 4000, 65000, 610000, 3900000, 11000000, 11000000], "still_changing_in_the_last_cycle": "200 to 225 °C", "where_the_layer_swings_from_cycle_to_cycle_so_that_the_last_ones'_mean_is_given": "50 and 100 to 125 °C"}, "RPBE": {"outcomes": {"50 to 75 °C": "growth; the co-reactant by itself, from the clean face, goes on depositing its own metal", "100 °C": "growth, off the film's composition, with solid AlP favoured; the co-reactant by itself, from the clean face, goes on depositing its own metal", "125 °C": "the cycles deposit an excess of the co-reactant's metal, off the film's composition, with solid C favoured; the co-reactant by itself, from the clean face, goes on depositing its own metal", "150 °C": "the cycles deposit an excess of the co-reactant's metal, off the film's composition, with solid AlP favoured; the co-reactant by itself, from the clean face, goes on depositing its own metal", "175 °C": "the cycles deposit an excess of the co-reactant's metal, off the film's composition; a dose converts or removes nearly all of the main solid within reach, so the amounts may depend on that assumed depth; the co-reactant by itself, from the clean face, goes on depositing its own metal", "200 to 275 °C": "unlimited growth, off the film's composition; a dose converts or removes nearly all of the main solid within reach, so the amounts may depend on that assumed depth; the co-reactant by itself, from the clean face, goes on depositing its own metal", "300 to 450 °C": "unlimited growth, off the film's composition, with solid C favoured; a dose converts or removes nearly all of the main solid within reach, so the amounts may depend on that assumed depth; the co-reactant by itself, from the clean face, goes on depositing its own metal", "475 to 650 °C": "unlimited growth, off the film's composition, with solid Rh2P favoured; a dose converts or removes nearly all of the main solid within reach, so the amounts may depend on that assumed depth; the co-reactant by itself, from the clean face, goes on depositing its own metal"}, "°C": [100, 150, 200, 250, 300, 350, 400], "Rh in a cycle": [0.41, 4.8, 40, 40, 37, 37, 60], "Al in a cycle": [22, 950, 19000, 200000, 1400000, 7100000, 11000000], "Rh from the precursor alone": [0, 0, 0, 0.022, 0.0078, 0.041, 0.18], "atoms from AlH3(N(CH3)3) alone, in one dose after a long exposure of the clean face": [26, 1000, 19000, 200000, 1400000, 7100000, 11000000], "where_the_layer_swings_from_cycle_to_cycle_so_that_the_last_ones'_mean_is_given": "75 °C"}, "rev-vdW-DF2, if every adsorbate crowds every other": {"50 to 225 °C": "the cycles deposit an excess of the co-reactant's metal; the co-reactant by itself, from the clean face, goes on depositing its own metal", "250 to 300 °C": "the cycles deposit an excess of the co-reactant's metal, off the film's composition; the co-reactant by itself, from the clean face, goes on depositing its own metal", "325 °C": "the cycles deposit an excess of the co-reactant's metal, off the film's composition; a dose converts or removes nearly all of the main solid within reach, so the amounts may depend on that assumed depth; the co-reactant by itself, from the clean face, goes on depositing its own metal", "350 to 375 °C": "unlimited growth, off the film's composition; a dose converts or removes nearly all of the main solid within reach, so the amounts may depend on that assumed depth; the co-reactant by itself, from the clean face, goes on depositing its own metal", "400 to 475 °C": "the cycles deposit an excess of the co-reactant's metal, off the film's composition; a dose converts or removes nearly all of the main solid within reach, so the amounts may depend on that assumed depth; the co-reactant by itself, from the clean face, goes on depositing its own metal", "500 to 650 °C": "unlimited growth, off the film's composition, with solid Rh2P favoured; a dose converts or removes nearly all of the main solid within reach, so the amounts may depend on that assumed depth; the co-reactant by itself, from the clean face, goes on depositing its own metal"}, "rev-vdW-DF2, if a metal atom can join or leave the film with one halogen, as at a kink": {"50 °C": "growth, with solid AlF3 favoured; the co-reactant by itself, from the clean face, goes on depositing its own metal", "75 °C": "growth, with solid C favoured; the co-reactant by itself, from the clean face, goes on depositing its own metal", "100 °C": "growth, off the film's composition, with solid C favoured; the co-reactant by itself, from the clean face, goes on depositing its own metal", "125 °C": "the cycles deposit an excess of the co-reactant's metal, off the film's composition, with solid C favoured; a dose converts or removes nearly all of the main solid within reach, so the amounts may depend on that assumed depth; the co-reactant by itself, from the clean face, goes on depositing its own metal", "150 to 275 °C": "unlimited growth, off the film's composition, with solid C favoured; a dose converts or removes nearly all of the main solid within reach, so the amounts may depend on that assumed depth; the co-reactant by itself, from the clean face, goes on depositing its own metal", "300 to 350 °C": "unlimited growth, off the film's composition, with solid Rh2P favoured; a dose converts or removes nearly all of the main solid within reach, so the amounts may depend on that assumed depth; the co-reactant by itself, from the clean face, goes on depositing its own metal", "375 °C": "unlimited growth, off the film's composition, with solid C favoured; a dose converts or removes nearly all of the main solid within reach, so the amounts may depend on that assumed depth; the co-reactant by itself, from the clean face, goes on depositing its own metal", "400 to 625 °C": "unlimited growth, off the film's composition, with solid Rh2P favoured; a dose converts or removes nearly all of the main solid within reach, so the amounts may depend on that assumed depth; the co-reactant by itself, from the clean face, goes on depositing its own metal", "650 °C": "unlimited growth, off the film's composition, with solid Rh2P favoured; the co-reactant by itself, from the clean face, goes on depositing its own metal"}}, "one_simulated_cycle": {"about": "The mean of the last 26 of the 100 cycles, which swing, of rev-vdW-DF2's simulation at 50 °C, on each nm². Only the largest amounts are given.", "doses": [{"dose": "[RhCl(PF3)2]2", "gases_given_off_less_taken_up": {"PF3(g)": 0.4, "[RhCl(PF3)2]2(g)": -0.1, "H2(g)": 0.054, "N(CH3)3(g)": 0.02}, "left_after_its_purge": {"Cl*": 5.5, "Al(N(CH3)3)*": 3.4, "F*": 1.3, "PF2*": 1.2, "H*": 0.8, "AlCl3*": 0.056}, "change_in_solids": {"Rh(s)": 0.19}}, {"dose": "AlH3(N(CH3)3)", "gases_given_off_less_taken_up": {"H2(g)": 0.36, "AlH3(N(CH3)3)(g)": -0.28, "N(CH3)3(g)": 0.26, "AlCl3(g)": 0.066, "PF3(g)": 0.0078, "AlHCl2(g)": 0.0071}, "left_after_its_purge": {"Cl*": 5.3, "Al(N(CH3)3)*": 3.4, "F*": 1.3, "PF2*": 1.2, "H*": 0.91}, "change_in_solids": {"RhAl(s)": 0.2, "Rh(s)": -0.19}}]}, "simulated_window_up_to_400_°C": {"rev-vdW-DF2": "none", "r²SCAN+rVV10": "none", "optB88-vdW": "none", "RPBE": "none", "agreement": "No functional has one.", "rev-vdW-DF2, if every adsorbate crowds every other": "none", "rev-vdW-DF2, if a metal atom can join or leave the film with one halogen, as at a kink": "none"}}